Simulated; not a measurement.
{"title": "Selective deposition: H₂ [hydrogen] on what RuCp₂ [bis(cyclopentadienyl)ruthenium] leaves on hydroxylated monoclinic ZrO₂(-111), with 4.5 bridging OH per nm²", "notation": "A star marks what is bound to the surface. Cp is cyclopentadienyl. Where an atom is called the face's, it may be the fragment's.", "series": [{"series": "Selective deposition: H₂ [hydrogen] on what RuCp₂ [bis(cyclopentadienyl)ruthenium] leaves on each surface", "what_changes": "the surface"}, {"series": "Selective deposition: H₂ [hydrogen] on what each precursor leaves on hydroxylated monoclinic ZrO₂(-111), with 4.5 bridging OH per nm²", "what_changes": "the precursor"}, {"series": "Selective deposition: each co-reactant on what RuCp₂ [bis(cyclopentadienyl)ruthenium] leaves on hydroxylated monoclinic ZrO₂(-111), with 4.5 bridging OH per nm²", "what_changes": "the co-reactant"}], "method": {"slab": "The slab was cut from the bulk crystal, with 3 trilayers, of which the lowest is held. Water was split on it, at places that were sought with the learned potential PET-MAD and ranked in r²SCAN+rVV10. Its back has the same ending, which is held too. It carries the product of the fastest first reaction that was found, O–H* + RuCp₂ → O–Ru(C₅H₅)* + CpH. For this record DFT relaxed all but the 45 held atoms of the slab's 136 (RuZr₃₆C₅H₁₆O₇₈), in a periodic cell of 11.97 by 12.18 Å at 114° (1.33 nm²) that is 27.5 Å high.", "dft": "Plane-wave PAW DFT, with a cutoff of 540 eV (around which the plane waves fade out), the Γ point alone, Gaussian smearing of 0.01 eV and a dipole correction. Each gas is one molecule in a box, at the same cutoff. Structures were converged on r²SCAN+rVV10's own forces, to 0.03 eV/Å unless a doubt says otherwise, by our optimiser, in which a learned potential only chooses the next point. Each energy is then a single point with a search for lower electronic states, magnetic ones included. The values in HSE06-D3(BJ), optB88-vdW, rev-vdW-DF2 and ωB97M-V are such single points on r²SCAN+rVV10's structures, and not those methods' own minima or saddles.", "search_for_poses": "The bound state is the lowest unreacted one that the searches for reactions met, so only places near the reacting sites were tried.", "search_for_reactions": "The sorts of reaction were chosen by rule, from the molecule's groups and the face's sites. Each was searched with the potential PET-MAD (PET-MAD-S 1.6, learned from r²SCAN without spin), with D3(BJ) added, from many docked starts at a few sites of each kind, by climbing from half-made bonds and by driving them. A second search with a learned potential proposed further paths. DFT followed the likeliest paths of the likeliest sorts, going by their tops and by how firmly their products are held. A product is its own path's, and a lower one may lie at another site. A saddle has a negative curvature in DFT, and was followed down on both sides. No barrier was searched for between the gas, the bound state and a path's own start. A lower path, or another reaction altogether, may exist.", "warnings": "The optimiser's points go through the program's interface for dynamics, which can warn of a trajectory's energy whenever the search jumps to an unrelated structure. A real change of electronic state at a given structure shows against its single point, and is then listed as a doubt.", "states": "All of these are r²SCAN+rVV10's, unless a key names another method. An atom's number is its place in the cell, and a bonded neighbour is any atom within about 1.3 times the sum of the covalent radii, which at a saddle can be a mere contact. Energies count from the surface before the step, with any arriving gas far away. An imaginary wavenumber is from DFT's curvature along a direction that the optimiser's model gave, so its size is a lower limit. A slab's gap and edges are those of the whole thin slab at its k-points, surface states and underside included, so they aren't the material's own. Where a molecule has no bound empty level, its LUMO is a state of its box. The dipole is the whole cell's, and is positive where its positive end is on top. Lists of vibrations hold the other atoms still, and so can give a smaller imaginary one. Positions are those of the molecule and the atoms that hold it, with the vacuum along +z."}, "known_errors": ["This method's transition states missed our check against measurements: r²SCAN+rVV10 put 18 of 19, mostly of small molecules on silicon and metals, lower against the gas than experiments do, and was off by 0.38 eV on average (76% of their mean size, or 3.7 decades in a rate at 250 °C), and rev-vdW-DF2 by 0.30 eV (59%). A second check judged r²SCAN+rVV10's mean errors by pass marks that we fixed beforehand. Its measurements are mostly of small molecules, and its desorptions mostly of weakly bound ones, near 200 K. The 55 free-energy barriers to desorption from metals were 22% off, mostly too high, which passes, but is no better than guessing one value for all (rev-vdW-DF2 was 30% off, mostly too low, and misses). Without Au and Ag r²SCAN+rVV10's error is 32%, which would miss. The 31 on bare oxides and graphite were 18% off, which passes (rev-vdW-DF2 was 29% off, and misses). The 20 prefactors of desorption were 1.5 decades off, mostly too high, which only just passes, but is no better than guessing one value for all. The 16 free-energy barriers to a first reaction on metals were 26% off, mostly too low, which misses (rev-vdW-DF2 was 26% off, mostly too low, and misses). The 14 free-energy barriers to a layer's decomposition on metals were 51% off, mostly too high, which misses, and is no better than guessing one value for all (rev-vdW-DF2 was 50% off, and misses). The worst was four times too high, in a perfect layer that left its fragments no free site, and 3 more layers gave no value. The 10 chances that a precursor reacts at a collision were 4.2 decades off, too high in 8, which misses, and is no better than guessing one value for all (rev-vdW-DF2 was 4.0 decades off, too high in 8, and misses). About half of those references are our estimates from the dose that saturates a face, whereas the calculation is for its best site. The 12 chances that H₂ or CH₄ reacts at a collision with a metal were 1.6 decades off, too high in 12, which passes (rev-vdW-DF2 was 1.0 decades off, too high in 10, and passes). The 43 full layers' densities were 27% off, which misses. On metals the outcome was right for 42 of 43 molecules that react on heating, and 18 of 27 that leave whole, which misses. Another 5 of its slowest cases hadn't ended. No rate was checked for a precursor of Mo, Ru or Hf, on a native oxide, or for any precursor on a layer.", "In r²SCAN+rVV10, 39 bound states moved by 0.02 eV on average (1% of the binding), and by 0.2 eV at most. The tops of 34 fastest reactions moved by 0.11 eV (11% of the barrier): four were lower by 0.1 to 0.5 eV, and three were higher, the worst by 0.8 and 1.2 eV. Once a slower reaction's top fell by 0.5 eV, which made it the fastest. Both searches share their potentials and their rules for sites, so they can miss the same path.", "Outside the rates, energies are electronic ones, extrapolated to no smearing, with no zero-point, thermal or entropy terms and no spin–orbit coupling. They hold for this slab and coverage, and the slab's size wasn't varied for this case.", "The face is one ideal slab, without steps, defects or impurities other than any that its description names, and it carries one such molecule in each cell.", "These are calculated steps on ideal slabs, and no forecast of whether or where a film grows, even where the methods agree. A rule that we built on such steps called 22 of 50 published cases of selective deposition rightly (44%), where always saying “no selectivity” gets 25."], "doubts": ["The fragment is taken as given. By r²SCAN+rVV10 at 250 °C and 10 Pa it forms at 10^-11.6 s⁻¹ for each site. That first reaction has doubts of its own."], "binding": {"value": {"quantity": "adsorption energy, which is negative where it binds. With its sign turned it's the barrier to desorption, if none lies in the way of adsorption", "eV": {"r²SCAN+rVV10": -0.08, "HSE06-D3(BJ)": -0.1, "optB88-vdW": -0.07, "rev-vdW-DF2": -0.05, "ωB97M-V": -0.11}, "agreement": "The slab's 5 methods with dispersion agree on the sign, and span 0.06 eV, about a value near zero."}, "held_by": "no bond or hydrogen bond, going by distances", "shortest_distances_Å": {"its H to the face's Zr": 2.83}, "states": {"the surface alone": {"bonded_neighbours_Å": {"Zr105": "O84 2.08, O115 2.08, O110 2.19, O85 2.19, O112 2.20, O108 2.23, O118 2.46"}, "bader_charges_e": {"Zr105": 2.67}, "gap_eV": {"r²SCAN+rVV10": 2.85, "HSE06-D3(BJ)": 3.95}, "band_edges_from_the_vacuum_eV": {"r²SCAN+rVV10": {"highest_filled": -4.81, "lowest_empty": -1.96}, "HSE06-D3(BJ)": {"highest_filled": -5.5, "lowest_empty": -1.55}}, "dipole_e_Å": 0.11}, "the free molecule": {"bonded_neighbours_Å": {"H137": "H138 0.74", "H138": "H137 0.74"}, "bader_charges_e": {"H137": 0.0, "H138": 0.0}, "homo_lumo_gap_eV": {"r²SCAN+rVV10": 10.91, "HSE06-D3(BJ)": 11.49}}, "the bound molecule": {"bonded_neighbours_Å": {"Zr105": "O84 2.08, O115 2.09, O110 2.18, O85 2.20, O112 2.21, O108 2.23, O118 2.47", "H137": "H138 0.75", "H138": "H137 0.75"}, "bader_charges_e": {"Zr105": 2.67, "H137": -0.01, "H138": 0.01, "sum over the atoms from the gas": 0.0}, "gap_eV": {"r²SCAN+rVV10": 2.87, "HSE06-D3(BJ)": 3.97}, "dipole_e_Å": 0.13}}, "vibrations": {"method": "r²SCAN+rVV10, harmonic, with imaginary wavenumbers written as negative", "moving_atoms": "H2", "zero_point_energy_less_the_reactants_eV": 0.08, "wavenumbers_per_cm": [4346, 522, 304, 238, 180, 126]}, "positions_Å": "O84 0.44 10.27 13.16; O85 -2.30 11.05 13.41; Zr105 -0.61 10.99 14.81; O108 -1.36 8.89 14.86; O110 0.84 12.63 14.77; O112 -1.67 12.90 15.13; O115 1.05 10.04 15.66; O118 -2.68 10.52 16.05; H137 -0.59 12.12 17.46; H138 0.12 11.89 17.39"}, "reactions": [{"sort": "scission of its H–H bond across the fragment's bond to the face", "equation": "Ru(C₅H₅)* + H₂ → RuH(C₅H₅)* + H*, with that H on an atom that held the fragment", "reacting_bonds": {"where_the_path's_search_began": "with its hydrogen going to an O atom bonded to one Ru and two Zr", "bonds_to_form": ["H138–O115", "Ru126–H137"], "bonds_to_break": ["H137–H138"], "bonds_free_to_break_or_stay": ["Ru126–O115"]}, "outcome": "Two saddles were found on the path. Another proposed path has a saddle 0.20 eV lower in r²SCAN+rVV10, but was passed over, as its product was poorer or its other stages higher or not found.", "values": [{"quantity": "barrier, from the bound molecule to the highest saddle", "eV": {"r²SCAN+rVV10": 0.91, "HSE06-D3(BJ)": 0.88, "optB88-vdW": 0.97, "rev-vdW-DF2": 0.9, "ωB97M-V": 1.05}, "agreement": "The slab's 5 methods with dispersion span 0.17 eV, or 19% of r²SCAN+rVV10's value."}, {"quantity": "energy of the highest saddle, from the reactants apart", "eV": {"r²SCAN+rVV10": 0.83, "HSE06-D3(BJ)": 0.78, "optB88-vdW": 0.9, "rev-vdW-DF2": 0.86, "ωB97M-V": 0.93}, "agreement": "The slab's 5 methods with dispersion agree on the sign, and span 0.15 eV, or 18% of r²SCAN+rVV10's value."}, {"quantity": "reaction energy with all the products on the surface, from the reactants apart", "eV": {"r²SCAN+rVV10": -0.56, "HSE06-D3(BJ)": -0.73, "optB88-vdW": -0.43, "rev-vdW-DF2": -0.45, "ωB97M-V": -0.66}, "agreement": "The slab's 5 methods with dispersion agree on the sign, and span 0.30 eV, or 54% of r²SCAN+rVV10's value."}], "states": [{"state": "the path's start", "is": "a minimum", "energy_eV": -0.04, "lengths_Å": {"H138–O115": 2.79, "Ru126–H137": 3.56, "H137–H138": 0.75, "Ru126–O115": 2.08}, "other_bonds_since_the_reactants": "Zr105–O118 parted"}, {"state": "saddle 1", "is": "a saddle", "energy_eV": 0.42, "lengths_Å": {"H138–O115": 2.61, "Ru126–H137": 2.33, "H137–H138": 0.76, "Ru126–O115": 2.11}, "angles_deg": {"H137–H138–O115": 113, "Ru126–O115–H138": 57, "H138–H137–Ru126": 77, "O115–Ru126–H137": 85}, "imaginary_wavenumber_per_cm": 242, "bonded_neighbours_Å": {"O115": "Zr92 2.10, Zr105 2.11, Ru126 2.11", "Ru126": "O115 2.11, O108 2.12, C130 2.11, C128 2.13, C129 2.14, C131 2.14, C127 2.15", "H137": "H138 0.76", "H138": "H137 0.76"}, "bader_charges_e": {"O115": -1.25, "Ru126": 0.8, "H137": 0.0, "H138": 0.0, "sum over the atoms from the gas": 0.0}, "gap_eV": {"r²SCAN+rVV10": 2.35, "HSE06-D3(BJ)": 3.63}, "dipole_e_Å": 0.23, "other_bonds_since_the_reactants": "O96–Ru126 and Zr105–O118 parted"}, {"state": "intermediate 1", "is": "a minimum", "energy_eV": 0.03, "lengths_Å": {"H138–O115": 2.28, "Ru126–H137": 1.62, "H137–H138": 1.67, "Ru126–O115": 2.08}, "other_bonds_since_the_reactants": "Ru126–H138 formed, and O96–Ru126 and Zr105–O118 parted"}, {"state": "saddle 2", "is": "a saddle", "energy_eV": 0.83, "lengths_Å": {"H138–O115": 1.4, "Ru126–H137": 1.75, "H137–H138": 1.04, "Ru126–O115": 2.23}, "angles_deg": {"H137–H138–O115": 141, "Ru126–O115–H138": 52, "H138–H137–Ru126": 74, "O115–Ru126–H137": 69}, "imaginary_wavenumber_per_cm": 1138, "bonded_neighbours_Å": {"O115": "Zr92 2.09, Zr105 2.20, Ru126 2.23", "Ru126": "H137 1.75, H138 1.77, C128 2.14, C129 2.14, C127 2.16, C131 2.18, C130 2.19, O108 2.14, O115 2.23", "H137": "Ru126 1.75", "H138": "Ru126 1.77"}, "bader_charges_e": {"O115": -1.22, "Ru126": 0.74, "H137": -0.27, "H138": 0.28, "sum over the atoms from the gas": 0.0}, "gap_eV": {"r²SCAN+rVV10": 2.79, "HSE06-D3(BJ)": 3.99}, "dipole_e_Å": 0.17, "other_bonds_since_the_reactants": "O96–Ru126 and Zr105–O118 parted"}, {"state": "the path's end", "is": "a minimum", "energy_eV": -0.56, "lengths_Å": {"H138–O115": 0.96, "Ru126–H137": 1.7, "H137–H138": 2.68, "Ru126–O115": 2.22}, "bonded_neighbours_Å": {"O115": "H138 0.96, Zr92 2.21, Zr105 2.30, Ru126 2.22", "Ru126": "H137 1.70, C127 2.13, C128 2.14, C129 2.14, C131 2.15, C130 2.21, O108 2.15, O115 2.22", "H137": "Ru126 1.70, Zr105 2.18", "H138": "O115 0.96"}, "bader_charges_e": {"O115": -1.26, "Ru126": 0.71, "H137": -0.41, "H138": 0.59, "sum over the atoms from the gas": 0.18}, "gap_eV": {"r²SCAN+rVV10": 2.55, "HSE06-D3(BJ)": 3.6}, "dipole_e_Å": -0.04, "other_bonds_since_the_reactants": "Zr105–H137 formed, and O96–Ru126 and Zr105–O118 parted"}], "vibrations_at_its_top": {"method": "r²SCAN+rVV10, harmonic, with imaginary wavenumbers written as negative", "moving_atoms": "H2O", "zero_point_energy_less_the_reactants_eV": 0.07, "wavenumbers_per_cm": [1791, 1693, 1042, 680, 619, 466, 391, 303, -1129]}, "positions_Å": {"saddle 2": "Zr92 2.21 9.20 14.06; Zr105 -0.53 11.03 14.66; O115 1.06 9.89 15.67; Ru126 -0.47 8.92 16.96; H137 -0.54 10.66 17.13; H138 0.42 10.43 16.78", "the path's end": "Zr92 2.24 9.15 13.96; Zr105 -0.59 11.04 14.73; O115 1.12 9.86 15.73; Ru126 -0.56 9.04 16.92; H137 -1.00 10.68 16.84; H138 1.62 10.41 16.35"}}, {"sort": "transfer of its hydrogen to the fragment's C₅H₅", "equation": "Ru(C₅H₅)* + H₂ → RuH* + CpH", "reacting_bonds": {"where_the_path's_search_began": "at the grafted Ru, with the molecule's hydrogen going straight to the C₅H₅", "bonds_to_form": ["H138–C127", "Ru126–H137"], "bonds_to_break": ["H137–H138"], "bonds_free_to_break_or_stay": ["Ru126–C127", "Ru126–C128", "Ru126–C129", "Ru126–C130", "Ru126–C131"]}, "outcome": "One saddle was found on the path. Another proposed path has a saddle 0.31 eV lower in r²SCAN+rVV10, but was passed over, as its product was poorer or its other stages higher or not found.", "values": [{"quantity": "barrier, from the bound molecule to the highest saddle", "eV": {"r²SCAN+rVV10": 2.15, "HSE06-D3(BJ)": 2.16, "optB88-vdW": 2.17, "rev-vdW-DF2": 2.14, "ωB97M-V": 2.41}, "agreement": "The slab's 5 methods with dispersion span 0.27 eV, or 13% of r²SCAN+rVV10's value."}, {"quantity": "energy of the highest saddle, from the reactants apart", "eV": {"r²SCAN+rVV10": 2.07, "HSE06-D3(BJ)": 2.06, "optB88-vdW": 2.1, "rev-vdW-DF2": 2.09, "ωB97M-V": 2.3}, "agreement": "The slab's 5 methods with dispersion agree on the sign, and span 0.24 eV, or 12% of r²SCAN+rVV10's value."}, {"quantity": "reaction energy with all the products on the surface, from the reactants apart", "eV": {"r²SCAN+rVV10": 0.26, "HSE06-D3(BJ)": 0.26, "optB88-vdW": 0.29, "rev-vdW-DF2": 0.28, "ωB97M-V": 0.52}, "agreement": "The slab's 5 methods with dispersion agree on the sign, and span 0.26 eV, or 100% of r²SCAN+rVV10's value."}, {"quantity": "reaction energy with the by-product in the gas, from the reactants apart", "eV": {"r²SCAN+rVV10": 3.39, "HSE06-D3(BJ)": 3.3, "optB88-vdW": 3.2, "rev-vdW-DF2": 3.2, "ωB97M-V": 3.57}, "agreement": "The slab's 5 methods with dispersion agree on the sign, and span 0.37 eV, or 11% of r²SCAN+rVV10's value."}, {"quantity": "desorption energy of the by-product, which includes the surface's relaxation afterwards, with no barrier searched for", "eV": {"r²SCAN+rVV10": 3.13, "HSE06-D3(BJ)": 3.04, "optB88-vdW": 2.91, "rev-vdW-DF2": 2.93, "ωB97M-V": 3.06}, "agreement": "The slab's 5 methods with dispersion agree on the sign, and span 0.22 eV, or 7% of r²SCAN+rVV10's value."}], "states": [{"state": "the saddle", "is": "a saddle", "energy_eV": 2.07, "lengths_Å": {"H138–C127": 1.13, "Ru126–H137": 2.74, "H137–H138": 1.98, "Ru126–C127": 2.29, "Ru126–C128": 2.15, "Ru126–C129": 2.2, "Ru126–C130": 2.21, "Ru126–C131": 2.14}, "angles_deg": {"H137–H138–C127": 151, "Ru126–C127–H138": 72, "H138–H137–Ru126": 53, "C127–Ru126–H137": 73, "C128–Ru126–H137": 103, "C129–Ru126–H137": 137, "C130–Ru126–H137": 124, "C131–Ru126–H137": 86}, "imaginary_wavenumber_per_cm": 317, "bonded_neighbours_Å": {"Ru126": "O115 2.02, O96 2.08, O108 2.14, C131 2.14, C128 2.15, C129 2.20, C130 2.21, C127 2.29", "C127": "H132 1.10, H138 1.13, C128 1.50, C131 1.51, Ru126 2.29", "C128": "H133 1.08, C129 1.40, C127 1.50, Ru126 2.15", "C129": "H134 1.08, C128 1.40, C130 1.43, Ru126 2.20", "C130": "H135 1.08, C131 1.40, C129 1.43, Ru126 2.21", "C131": "H136 1.08, C130 1.40, C127 1.51, Ru126 2.14", "H137": "Zr105 1.95", "H138": "C127 1.13"}, "bader_charges_e": {"Ru126": 1.09, "C127": -0.07, "C128": -0.12, "C129": -0.09, "C130": -0.11, "C131": -0.13, "H137": -0.58, "H138": 0.07}, "gap_eV": {"r²SCAN+rVV10": 1.77, "HSE06-D3(BJ)": 2.95}, "dipole_e_Å": 0.27, "other_bonds_since_the_reactants": "Zr105–H137 formed, and Zr105–O118 parted"}, {"state": "the path's end", "is": "a minimum", "energy_eV": 0.26, "lengths_Å": {"H138–C127": 1.09, "Ru126–H137": 1.57, "H137–H138": 2.15, "Ru126–C127": 2.77, "Ru126–C128": 2.19, "Ru126–C129": 2.14, "Ru126–C130": 2.13, "Ru126–C131": 2.23}, "bonded_neighbours_Å": {"Ru126": "H137 1.57, O115 2.07, O108 2.14, C130 2.13, C129 2.14, C128 2.19, C131 2.23", "C127": "H138 1.09, H132 1.10, C128 1.52, C131 1.52", "C128": "H133 1.08, C129 1.41, C127 1.52, Ru126 2.19", "C129": "H134 1.08, C128 1.41, C130 1.45, Ru126 2.14", "C130": "H135 1.08, C131 1.42, C129 1.45, Ru126 2.13", "C131": "H136 1.08, C130 1.42, C127 1.52, Ru126 2.23", "H137": "Ru126 1.57", "H138": "C127 1.09"}, "bader_charges_e": {"Ru126": 0.85, "C127": 0.09, "C128": -0.07, "C129": -0.13, "C130": -0.14, "C131": -0.12, "H137": -0.15, "H138": 0.0}, "gap_eV": {"r²SCAN+rVV10": 2.5, "HSE06-D3(BJ)": 3.73}, "dipole_e_Å": 0.03, "other_bonds_since_the_reactants": "Zr105–O118 parted"}, {"state": "the surface after the step", "is": "a minimum", "lengths_Å": {"Ru126–H137": 1.59}, "bonded_neighbours_Å": {"Ru126": "H137 1.59, O115 1.89, O108 1.92", "H137": "Ru126 1.59"}, "bader_charges_e": {"Ru126": 0.66, "H137": -0.23}, "gap_eV": {"r²SCAN+rVV10": 1.45, "HSE06-D3(BJ)": 2.87}, "band_edges_from_the_vacuum_eV": {"r²SCAN+rVV10": {"highest_filled": -5.06, "lowest_empty": -3.61}, "HSE06-D3(BJ)": {"highest_filled": -5.81, "lowest_empty": -2.95}}, "dipole_e_Å": -0.3, "other_bonds_since_the_reactants": "Zr105–O108 and Zr105–O118 parted"}]}], "rates": {"about": "Rates are by transition-state theory, from each named method's energies on r²SCAN+rVV10's structures, with a value for each temperature. The spread is the range of the methods' logarithms. rev-vdW-DF2 and optB88-vdW are close kin, so their agreement shows little. Gases are ideal, with their translation, rigid rotation, symmetry number and spin. Calculated vibrations are r²SCAN+rVV10's harmonic ones, of the whole molecule and of the surface's light atoms that it engages. A small imaginary one counts as real, and any under 50 cm⁻¹ is raised to that. Estimated vibrations come from a rule of ours, which turns a gas's rigid motions into soft vibrations and is fitted to calculated ones, so their prefactors are only typical ones. On 919 calculated states, most of them outside that fit, it misses the free energy's thermal part by 12% on average (about 13-fold in a rate at 280 °C), and by far more with bulky ligands, so it's shifted to match a like calculated state where there is one. Where H₂ meets a precursor's fragment, the estimate for a top or an added product is instead the median of the like calculated ones, which misses those by 7% on average. Every site is taken to cover 0.2 nm², to match the calculated one, to ignore its neighbours and to trap each molecule that strikes it while it's empty. Desorption follows from that by detailed balance. “At once” marks a constant over kT/h, about 10¹³ s⁻¹, where this theory fails and no spread is given. A reaction's rate is how fast an unreacted site is converted for good, if that were its only reaction. A product can fall back until its by-product leaves, or until a further step uses it up, which is assumed to take a second. Only the time that a site spends unreacted is counted, so a rate can exceed that step's. The rate includes the wait for a molecule, so it can't exceed the collisions, and methods that all reach that limit may still differ on the barrier. Tunnelling, other conformers and a weakly bound molecule's free gliding are left out, so the spread isn't the whole error. These are single steps on an ideal face, and not rates of growth.", "celsius": [150, 250, 350, 450], "gas_pressure_Pa": 10, "log10_collisions_with_a_site_per_second": [5.3, 5.2, 5.2, 5.1], "the_whole_molecule": {"vibrations": "calculated", "entropy_of_adsorption_J_per_mol_K_at_250_C_and_1_bar": -87, "desorption": {"log10_rate_constant_per_second": {"r²SCAN+rVV10": ["at once", "at once", "at once", "at once"], "rev-vdW-DF2": ["at once", "at once", "at once", "at once"], "optB88-vdW": ["at once", "at once", "at once", "at once"], "HSE06-D3(BJ)": ["at once", "at once", "at once", "at once"], "ωB97M-V": ["at once", "at once", "at once", "at once"]}}, "log10_share_of_sites_taken_if_it_did_not_react": {"r²SCAN+rVV10": [-8.5, -8.5, -8.5, -8.5], "rev-vdW-DF2": [-8.9, -8.8, -8.8, -8.7], "optB88-vdW": [-8.6, -8.6, -8.6, -8.5], "HSE06-D3(BJ)": [-8.3, -8.3, -8.4, -8.4], "ωB97M-V": [-8.1, -8.2, -8.3, -8.3], "spread": [0.8, 0.6, 0.5, 0.4]}}, "reactions": [{"equation": "Ru(C₅H₅)* + H₂ → RuH(C₅H₅)* + H*, with that H on an atom that held the fragment", "note": "By r²SCAN+rVV10 at 250 °C its product mostly falls back, so its rate rests on the assumed further step, and would be higher if that is quicker.", "vibrations": "calculated", "over_its_transition_state_from_the_bound_molecule": {"log10_prefactor_per_second_at_250_C": 11.2, "arrhenius_activation_energy_eV_at_250_C": {"r²SCAN+rVV10": 0.85, "rev-vdW-DF2": 0.84, "optB88-vdW": 0.91, "HSE06-D3(BJ)": 0.82, "ωB97M-V": 0.98}, "log10_rate_constant_per_second": {"r²SCAN+rVV10": [1.1, 3.0, 4.3, 5.3], "rev-vdW-DF2": [1.2, 3.2, 4.4, 5.4], "optB88-vdW": [0.4, 2.5, 3.9, 4.9], "HSE06-D3(BJ)": [1.5, 3.4, 4.6, 5.5], "ωB97M-V": [-0.5, 1.8, 3.3, 4.4], "spread": [2.0, 1.6, 1.3, 1.1]}}, "log10_reverse_rate_constant_per_second": {"r²SCAN+rVV10": [-1.8, 1.0, 3.0, 4.4], "rev-vdW-DF2": [-0.8, 1.9, 3.7, 5.0], "optB88-vdW": [-1.0, 1.7, 3.5, 4.9], "HSE06-D3(BJ)": [-3.2, -0.1, 2.0, 3.6], "ωB97M-V": [-4.2, -0.8, 1.4, 3.0], "spread": [3.4, 2.7, 2.3, 2.0]}, "log10_rate_of_first_reaching_its_product_per_site_per_second": {"r²SCAN+rVV10": [-7.4, -5.5, -4.2, -3.2], "rev-vdW-DF2": [-7.7, -5.7, -4.3, -3.4], "optB88-vdW": [-8.2, -6.1, -4.7, -3.7], "HSE06-D3(BJ)": [-6.8, -5.0, -3.7, -2.8], "ωB97M-V": [-8.6, -6.5, -5.0, -3.9], "spread": [1.8, 1.5, 1.3, 1.1]}, "log10_rate_per_site_per_second_if_it_were_the_only_reaction": {"r²SCAN+rVV10": [-7.4, -6.6, -7.2, -7.6], "rev-vdW-DF2": [-7.7, -7.6, -8.1, -8.4], "optB88-vdW": [-8.2, -7.8, -8.2, -8.6], "HSE06-D3(BJ)": [-6.8, -5.2, -5.8, -6.4], "ωB97M-V": [-8.6, -6.5, -6.4, -7.0], "spread": [1.8, 2.6, 2.4, 2.2]}}, {"equation": "Ru(C₅H₅)* + H₂ → RuH* + CpH", "note": "By r²SCAN+rVV10 at 450 °C its product mostly falls back, so its rate rests on the assumed further step, and would be higher if that is quicker.", "vibrations": "calculated and estimated", "over_its_transition_state_from_the_bound_molecule": {"log10_prefactor_per_second_at_250_C": 11.1, "log10_rate_constant_per_second": {"r²SCAN+rVV10": [-14.1, -9.3, -6.0, -3.7], "rev-vdW-DF2": [-14.0, -9.2, -5.9, -3.6], "optB88-vdW": [-14.4, -9.5, -6.2, -3.8], "HSE06-D3(BJ)": [-14.2, -9.4, -6.1, -3.7], "ωB97M-V": [-17.2, -11.8, -8.1, -5.5], "spread": [3.2, 2.6, 2.2, 1.9]}}, "log10_rate_per_site_per_second_if_it_were_the_only_reaction": {"r²SCAN+rVV10": [-22.6, -17.8, -14.6, -13.7], "rev-vdW-DF2": [-22.9, -18.0, -14.8, -13.8], "optB88-vdW": [-22.9, -18.1, -14.9, -13.9], "HSE06-D3(BJ)": [-22.5, -17.7, -14.6, -13.7], "ωB97M-V": [-25.4, -20.0, -16.6, -15.4], "spread": [2.9, 2.3, 2.0, 1.7]}}]}, "notes_on_the_results": {"doubts": ["Every OH bridges two Zr, whereas half of those on the like face of HfO₂ are terminal, so the two differ in their sites as well as their cation."]}, "run_times": ["r²SCAN+rVV10 relaxation, with the learned potential PET-MAD choosing the steps, 8 runs (127 to 138 atoms): 85 to 399 s each on 16 vCPUs (AMD EPYC, Intel Xeon).", "r²SCAN+rVV10 single point, with a search for lower electronic states, 16 runs (127 to 138 atoms): 100 to 460 s each on 16 vCPUs (AMD EPYC, Intel Xeon).", "r²SCAN+rVV10 relaxation of a molecule in the DFT code, with the learned potential PET-MAD choosing the steps, 2 runs (2 to 11 atoms): 13 to 25 s each on 8 vCPUs (AMD EPYC).", "r²SCAN+rVV10 single point of a molecule in the DFT code, with a search for lower electronic states, 2 runs (2 to 11 atoms): 18 to 32 s each on 8 vCPUs (AMD EPYC).", "search for the step's paths with the learned potential PET-MAD and D3(BJ), 2 runs (138 atoms): 3,584 to 4,381 s each on 16 vCPUs (AMD EPYC, Intel Xeon).", "first guesses at the step's saddles with the learned potential PET-MAD and D3(BJ), 2 runs (138 atoms): 372 to 545 s each on 16 vCPUs (AMD EPYC).", "searches for saddles and their ends with a learned potential, and not DFT, 6 runs (138 atoms): 13 to 637 s each on one shared H100.", "turning groups about their bonds, with no energies, 2 runs: 2 s each on 4 vCPUs (AMD EPYC).", "checks of the proposed structures with the learned potential PET-MAD and D3(BJ), 2 runs (138 atoms): 328 to 1,442 s each on 8 vCPUs (Intel Xeon).", "r²SCAN+rVV10 search for saddles and their ends in the DFT code, with the learned potential PET-MAD choosing the steps, 2 runs (138 atoms): 754 to 7,528 s each on 32 vCPUs (AMD EPYC, Intel Xeon).", "r²SCAN+rVV10 search for saddles and their ends in the DFT code, with the learned potential PET-MAD choosing the steps, 2 runs (138 atoms): 1,990 to 2,235 s each on 16 vCPUs (Intel Xeon).", "anneals by molecular dynamics, and relaxations with a learned potential, and not DFT, 2 runs (127 to 138 atoms): 78 to 114 s each on one shared H100.", "rev-vdW-DF2 single point of a molecule in the DFT code, with a search for lower electronic states, 2 runs (2 to 11 atoms): 10 to 19 s each on 8 vCPUs (AMD EPYC).", "optB88-vdW single point of a molecule in the DFT code, with a search for lower electronic states, 2 runs (2 to 11 atoms): 10 to 19 s each on 8 vCPUs (AMD EPYC).", "HSE06-D3(BJ) single point of a molecule in the DFT code, with a search for lower electronic states, 2 runs (2 to 11 atoms): 9 to 22 s each on 8 vCPUs (AMD EPYC).", "ωB97M-V single point of a molecule in the DFT code, with a search for lower electronic states, 2 runs (2 to 11 atoms): 25 to 57 s each on 8 vCPUs (AMD EPYC).", "rev-vdW-DF2 single point, with a search for lower electronic states (136 atoms): 67 s on 16 vCPUs (Intel Xeon).", "optB88-vdW single point, with a search for lower electronic states (136 atoms): 66 s on 16 vCPUs (AMD EPYC).", "HSE06-D3(BJ) single point, with a search for lower electronic states (136 atoms): 1,123 s on 16 vCPUs (Intel Xeon).", "a run of the DFT code that needed more memory (136 atoms): 904 s on 16 vCPUs (AMD EPYC).", "ωB97M-V single point, with a search for lower electronic states (136 atoms): 1,454 s on 32 vCPUs (Intel Xeon).", "rev-vdW-DF2 single points on 4 structures in the DFT code, with a search for lower electronic states, 2 runs (138 atoms): 282 to 543 s each on 16 vCPUs (AMD EPYC, Intel Xeon).", "optB88-vdW single points on 4 structures in the DFT code, with a search for lower electronic states, 2 runs (138 atoms): 260 to 341 s each on 16 vCPUs (AMD EPYC).", "HSE06-D3(BJ) single points on 4 structures in the DFT code, with a search for lower electronic states, 2 runs (138 atoms): 3,036 to 6,490 s each on 16 vCPUs (AMD EPYC, Intel Xeon).", "ωB97M-V single points on 4 structures in the DFT code, with a search for lower electronic states, 2 runs (138 atoms): 15,633 to 23,289 s each on 16 vCPUs (Intel Xeon).", "r²SCAN+rVV10 force constants by finite differences in the DFT code, 4 runs (136 to 138 atoms): 117 to 698 s each on 16 vCPUs (AMD EPYC, Intel Xeon).", "r²SCAN+rVV10 force constants by finite differences in the DFT code (2 atoms): 25 s on 8 vCPUs (AMD EPYC)."]}